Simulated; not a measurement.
{"formula": "Cu3PSe3S", "space_group": "Cm", "property": "surface energy and band edges", "of": {"face": "(0 1 0)", "terminations": ["CuPSeS, with CuSe at 1.83 Å beneath it as cut", "CuSe, with CuSe at 0.19 Å beneath it as cut"]}, "method": {"name": "r²SCAN on a slab, with HSE06 for the band edges that are marked so", "program": "dft", "known_error": "In our tests on ten faces, ionisation energies were on average 0.4 eV off in HSE06 and 0.8 in r²SCAN, and up to 1.1 and 1.7 too low (MgO), and seven faces' affinities 0.3 and 0.4 eV off on average, and up to 0.9 and 1.2; the surface energy is untested."}, "notes": ["The band edges given are the crystal's own.", "Broken P–Se bonds may be left dangling, and a face that rebonds can have a far lower energy and other band edges.", "The surface stress is rough: in our test on one face of a metal, it went from 0.8 to 1.9 N/m with the mesh and the thickness.", "The cut breaks 4.9 Cu–Se (2.39 to 2.43 Å), 2.5 Cu–S (2.25 Å) and 2.5 P–Se (2.27 Å) bonds per nm², for the two new faces together.", "The slab's two sides differ, so its energy and stress are their means, and any pair of numbers is in the order of the terminations.", "The slab is bare and stoichiometric. A learned potential (PET-OMat) chose its cut and starting positions, from which r²SCAN relaxed it, with its middle held. A reconstruction may have been missed.", "The remaining notes are on the crystal's structure and ground state.", "r²SCAN puts Cu's and Ag's filled d levels too high, so such a compound's gap is typically 0.6 to 1.1 eV too narrow, and can close."], "caution": "Some of these results are doubtful; see the notes after them.", "structure": {"cell": {"a": 7.631, "b": 7.695, "c": 6.525, "beta": 125.21}, "sites": [["Cu", "2a", 0, 0, 0], ["Cu", "4b", 0.0215, 0.2646, 0.5257], ["P", "2a", 0.5215, 0, 0.0083], ["Se", "2a", 0.1551, 0, 0.7593], ["Se", "4b", 0.1388, 0.2603, 0.2568], ["S", "2a", 0.6315, 0, 0.7748]], "relaxed_in": "r²SCAN", "starting_structure": "a calculated one from the Open Quantum Materials Database", "slab": {"atoms": 40, "thickness_A": 19.2, "surface_cell": {"a": 6.52, "b": 6.59, "gamma": 108.8}}}, "values": {"mean_surface_energy_J_per_m2": 0.36, "ionisation_energy_eV": [5.66, 5.55], "electron_affinity_eV": [5.22, 5.11], "ionisation_energy_hse06_eV": [6.11, 5.98], "electron_affinity_hse06_eV": [4.98, 4.85], "work_function_eV": [5.65, 5.54], "mean_tensile_surface_stress_averaged_over_directions_N_per_m": 1.2, "outer_atoms_move_out_from_slab_middle_A": [{"Cu": -0.47, "Se": 0.15, "P": 0.08, "S": 0.05}, {"Se": 0.45, "Cu": -0.69}]}, "ground_state": {"method": "r²SCAN", "program": "dft", "energy_above_hull_meV_per_atom": 11, "magnetic_order": "none"}, "notes_on_the_results": {"notes": ["Relaxing moves Cu atoms by up to 1.0 Å, so the values are of a face that has rearranged, and may no longer end as it was cut.", "The slab has no gap, because its faces have states of their own or charge passes between them. Moments or a larger reconstruction could open a gap and lower the energy.", "HSE06 was run on a mesh that is coarse for a slab with no gap, so its band edges are less sure.", "Another cut of this face gives 0.4 J/m², as the mean of its two sides.", "The remaining notes are on the crystal's structure and ground state.", "The crystal lies 11 meV per atom above another structure of this formula, one from our own calculations in space group Pmn2_1."]}, "run_times": {"this_property": ["The learned potential PET-OMat, first guess at the structure, which DFT may not use (8 atoms): 16 s on 4 vCPUs (AMD EPYC).", "The learned potential PET-OMat, screening and relaxations of candidate slabs, 3 runs (at most 128 atoms): from 45 s (1 face) to 2.8 min (14 faces) on 16 vCPUs, summing to 4.7 min.", "r²SCAN single point, 23 runs: from 22 s (16 atoms, 105 k-points) to 7.5 min (80 atoms, 48 k-points, cell with vacuum) on 16 vCPUs, summing to 46 min.", "r²SCAN single point, 5 runs: from 32 s (24 atoms, 9 k-points, cell with vacuum) to 79 s (16 atoms, 108 k-points) on 4 vCPUs (AMD EPYC), summing to 4.0 min.", "r²SCAN relaxation in a fixed cell, 10 runs (cell with vacuum): from 42 s (24 atoms, 16 k-points, 5 steps) to 5.8 min (80 atoms, 20 k-points, 6 steps) on 16 vCPUs (AMD EPYC), summing to 22 min.", "HSE06 single point with band energies (8 atoms, 100 k-points, bands at 3 k-points): 33 s on 16 vCPUs (AMD EPYC).", "r²SCAN single point with band energies, 2 runs (8 atoms, bands at 1 k-point): 13 s (100 k-points) and 24 s (128 k-points) on 4 vCPUs (AMD EPYC).", "r²SCAN single point with band energies, 2 runs (cell with vacuum): 1.7 min (32 atoms, 36 k-points, bands at 38 k-points) and 4.5 min (80 atoms, 15 k-points, bands at 17 k-points) on 16 vCPUs (AMD EPYC).", "HSE06 single point, 4 runs (cell with vacuum): from 6.9 min (24 atoms, 9 k-points) to 91 min (48 atoms, 6 k-points) on 16 vCPUs (AMD EPYC), summing to 3.4 h.", "Together these used 76 vCPU-hours.", "These runs were for 5 cuts of its faces together."]}}